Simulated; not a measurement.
{"material": "Fe(110) on ZrO₂(111) (baddeleyite structure)", "family": "metal films on oxides and halides", "design": {"metal": "Fe(110)", "substrate": "ZrO2(111)"}, "interface": "Fe(110) on ZrO₂(111) (baddeleyite structure)", "metal_structure": "bcc", "model": "A clean film on a clean face, at 0 K. It is strained to a common cell with at least six of its atoms to a layer, and never to a smaller one or a multiple of that, even where the two lattices match, so it usually meets the face at many different sites. The work of adhesion is the work to part them, or twice the metal's surface energy if that is less. The contact angle follows from it by the Young–Dupré equation.", "method": "r²SCAN+rVV10 with PAW at 450 eV, in the DFT code. The learned potential PET-MAD searched for the face's reconstruction and the film's placing, and DFT relaxed the lowest that it found, with the ceramic's lower half held and the film's outer layers rigid. There is no dipole correction. Each material's crystal and surface energy, and an insulator's band edges, were calculated once beforehand, and aren't among this design's timed runs.", "check_against_measurements": {"summary": "The work of adhesion was compared with published wetting, mostly read at second hand (Harding 1970, Ogino 1973, Li 1992, Gladkikh 2015, and others). Nearly all is of liquid drops, whose works were divided by 0.78, the median ratio of the liquids' measured tensions to the calculated surface energies. On 46 pairs, changes were 0.73 J/m² off, against 0.84 for predicting none, but changes of substrate alone were no better than predicting none, and Fe, Co and Ni on silica came out about 1 J/m² too low. So the least change is supported only for a change of metal. A single contact angle, fitted to all pairs, does better, at 0.60. Pairs that reacted in the laboratory were left out, though some are allowed here, such as Ti on MgO. The angle was not scored, and the height and the barrier are unchecked. Three pairs that were found later, on Y₂O₃ and BaTiO₃, were missed by 0.4 to 0.6 J/m², and leave those figures nearly as they are. Only 16 of the listed crystals were compared, so the rest are unchecked, as are films of Sb, Bi and compounds.", "properties": {"work of adhesion": {"bar": "missed, with an error in a change of 0.73 J/m² where at most 0.45 was allowed, and 73% of signs right where 80% were needed", "least_change_taken_as_resolved": "0.8 J/m²"}}, "failed": {"a work of adhesion's change between two substrates": "an error in a change of 0.68 J/m², against a bar of 0.45 and 0.60 for predicting no change"}}, "warnings": ["PET-MAD has no spin and distorts iron films, so this placing is little better than random. A defect left in the film can lower the work by about 0.25 J/m².", "The pair was screened for reactions by a potential with no spin, which can miss this metal's."], "work_of_adhesion_J_per_m2": 1.71, "work_to_part_J_per_m2": 1.71, "work_to_part_before_sides_relax_J_per_m2": 2.28, "work_to_part_by_PET_MAD_J_per_m2": 1.7, "given_back_as_sides_relax_J_per_m2": {"film": 0.1, "ceramic": 0.46}, "contact_angle_degrees": 113, "metal_surface_energy_J_per_m2": 2.84, "ceramic_surface_energy_mean_of_both_faces_J_per_m2": 1.57, "first_layer_above_highest_ceramic_atom_angstrom": 1.34, "first_layer_to_nearest_ceramic_atom": {"Fe–O": {"least_angstrom": 2.0, "mean_angstrom": 2.28, "film_atoms": 17, "film_atoms_near_the_least": 13, "near_means_within_angstrom": 0.35}, "Fe–Zr": {"least_angstrom": 2.78, "mean_angstrom": 3.03, "film_atoms": 17, "film_atoms_near_the_least": 12, "near_means_within_angstrom": 0.35}}, "in_the_top_angstrom_of_a_cell_of_the_bare_face": "4 O and 1 Zr", "area_angstrom2": 98.8, "film_principal_strains": [0.0414, -0.0311], "angle_as_laid_between_film_shortest_in_plane_bond_and_face_shortest_repeat_degrees": 27.6, "k_mesh": [4, 2, 1], "electron_barrier_with_HSE06_edges_eV": 1.15, "ceramic_HSE06_gap_on_its_mesh_eV": 5.23, "barrier_range_over_the_middle_atoms_eV": 0.9, "barrier_definition": "The bulk's HSE06 conduction edge, lined up on the electrostatic potential at the slab's middle atoms, less the slab's r²SCAN+rVV10 Fermi level. The range is the span of those atoms' line-ups. That span is between single sites of a thin, relaxed slab, and isn't the mean's error. In 173 test designs the innermost atoms alone moved the mean by at most about 0.25 eV.", "bulk_HSE06_and_r2SCAN_edges_seconds_on_16_CPUs": 103, "crystals": ["ZrO₂ is indexed in P21/c, with a = 5.131 Å, b = 5.232 Å, c = 5.290 Å, β = 99.2°, as DFT relaxed it."], "structure_relaxed_by_PET_MAD": {"cell_angstrom": [[-3.144, 6.743, 0.0], [-11.512, -6.743, 0.0], [0.0, 0.0, 26.013]], "elements": ["O", "O", "O", "O", "O", "O", "O", "O", "Zr", "Zr", "Zr", "Zr", "Zr", "Zr", "Zr", "Zr", "O", "O", "O", "O", "O", "O", "O", "O", "O", "O", "O", "O", "O", "O", "O", "O", "Zr", "Zr", "Zr", "Zr", "Zr", "Zr", "Zr", "Zr", "O", "O", "O", "O", "O", "O", "O", "O", "O", "O", "O", "O", "O", "O", "O", "O", "Zr", "Zr", "Zr", "Zr", "Zr", "Zr", "Zr", "Zr", "O", "O", "O", "O", "O", "O", "O", "O", "Fe", "Fe", "Fe", "Fe", "Fe", "Fe", "Fe", "Fe", "Fe", "Fe", "Fe", "Fe", "Fe", "Fe", "Fe", "Fe", "Fe", "Fe", "Fe", "Fe", "Fe", "Fe", "Fe", "Fe", "Fe", "Fe", "Fe", "Fe", "Fe", "Fe", "Fe", "Fe", "Fe", "Fe", "Fe", "Fe", "Fe", "Fe", "Fe", "Fe", "Fe", "Fe", "Fe", "Fe", "Fe", "Fe", "Fe", "Fe", "Fe", "Fe", "Fe", "Fe", "Fe", "Fe", "Fe", "Fe", "Fe", "Fe", "Fe", "Fe", "Fe", "Fe", "Fe", "Fe", "Fe", "Fe", "Fe", "Fe"], "positions_angstrom": [[-4.007, 3.567, 5.5], [-8.192, -3.177, 5.5], [-8.403, 2.902, 5.769], [-12.588, -3.841, 5.769], [-3.177, -1.284, 5.839], [-10.505, -1.284, 5.839], [-6.686, -0.474, 6.024], [-14.014, -0.474, 6.024], [-4.341, 5.273, 6.437], [-8.526, -1.471, 6.437], [-4.935, -1.862, 6.503], [-12.264, -1.862, 6.503], [-2.982, 2.312, 6.693], [-10.31, 2.312, 6.693], [-6.967, 1.599, 6.773], [-11.151, -5.144, 6.773], [-1.545, 0.697, 7.093], [-8.874, 0.697, 7.093], [-4.898, 1.574, 7.156], [-9.082, -5.169, 7.156], [-2.702, 4.116, 7.619], [-6.886, -2.627, 7.619], [-7.02, 3.471, 7.751], [-11.204, -3.272, 7.751], [-4.719, -0.917, 8.326], [-12.047, -0.917, 8.326], [-4.878, 5.175, 8.499], [-9.062, -1.568, 8.499], [-6.898, 0.945, 8.73], [-11.082, -5.798, 8.73], [-2.964, 1.859, 8.908], [-10.292, 1.859, 8.908], [-4.876, 0.882, 9.282], [-12.204, 0.882, 9.282], [-1.451, 0.402, 9.359], [-8.779, 0.402, 9.359], [-6.757, 4.445, 9.516], [-10.941, -2.299, 9.516], [-3.294, 3.982, 9.63], [-7.483, -2.779, 9.607], [-5.162, 3.002, 9.974], [-9.396, -3.752, 9.971], [-5.521, -2.772, 10.17], [-12.794, -2.826, 10.215], [-3.32, -0.355, 10.399], [-10.631, -0.322, 10.358], [-3.462, 5.769, 10.566], [-7.784, -1.025, 10.645], [-1.173, 1.325, 11.275], [-8.367, 1.404, 11.137], [-5.418, 0.798, 11.425], [-12.786, 0.765, 11.339], [-3.261, 3.203, 11.714], [-7.459, -3.598, 11.646], [-6.724, 4.05, 11.714], [-10.821, -2.546, 11.812], [-8.625, 3.164, 12.198], [-12.773, -3.577, 12.224], [-5.159, 2.752, 12.223], [-9.357, -4.028, 12.137], [-0.1, -0.079, 12.477], [-7.317, -0.004, 12.362], [-3.846, -0.631, 12.458], [-11.277, -0.488, 12.366], [-5.767, -1.489, 12.691], [-13.087, -1.405, 12.858], [-1.855, -1.115, 12.834], [-9.276, -0.272, 13.171], [-7.029, 1.976, 13.265], [-11.097, -4.806, 13.188], [-3.924, 1.129, 13.591], [-11.493, 1.345, 13.46], [-20.549, -4.374, 15.124], [-22.777, -3.234, 14.954], [-18.415, -3.329, 14.746], [-20.642, -1.853, 14.629], [-23.014, -0.926, 14.738], [-16.323, -1.762, 14.65], [-18.986, -0.012, 15.211], [-21.445, 1.075, 14.997], [-14.964, 0.144, 15.209], [-17.106, 1.454, 14.859], [-16.13, -4.234, 14.88], [-21.92, -6.361, 14.709], [-12.905, 1.518, 14.734], [-15.041, 2.631, 14.797], [-14.156, -2.909, 14.824], [-13.533, 4.534, 15.059], [-12.679, -1.06, 14.836], [-20.504, -6.249, 16.612], [-22.784, -5.029, 16.574], [-18.894, -4.336, 16.747], [-21.213, -3.054, 16.675], [-23.422, -2.011, 16.72], [-16.983, -2.888, 16.601], [-19.189, -1.836, 16.57], [-21.427, -0.645, 16.587], [-14.984, -1.572, 16.649], [-17.082, -0.327, 16.561], [-19.845, 1.291, 16.739], [-11.075, -0.742, 16.646], [-13.255, 0.332, 16.701], [-15.631, 1.627, 16.73], [-17.827, 2.692, 16.687], [-13.553, 2.841, 16.647], [-15.779, 4.11, 16.588], [-20.177, -4.612, 18.494], [-22.456, -3.422, 18.494], [-18.33, -3.025, 18.494], [-20.609, -1.835, 18.494], [-22.888, -0.645, 18.494], [-16.484, -1.438, 18.494], [-18.763, -0.248, 18.494], [-21.042, 0.942, 18.494], [-14.637, 0.148, 18.494], [-16.916, 1.338, 18.494], [-16.051, -4.215, 18.494], [-22.024, -6.198, 18.494], [-12.79, 1.735, 18.494], [-15.069, 2.925, 18.494], [-14.204, -2.628, 18.494], [-13.223, 4.512, 18.494], [-12.358, -1.042, 18.494], [-19.961, -6.0, 20.513], [-22.24, -4.81, 20.513], [-18.114, -4.413, 20.513], [-20.393, -3.223, 20.513], [-22.672, -2.033, 20.513], [-16.267, -2.826, 20.513], [-18.546, -1.636, 20.513], [-20.826, -0.446, 20.513], [-14.421, -1.24, 20.513], [-16.7, -0.05, 20.513], [-18.979, 1.14, 20.513], [-10.295, -0.843, 20.513], [-12.574, 0.347, 20.513], [-14.853, 1.537, 20.513], [-17.132, 2.727, 20.513], [-13.006, 3.124, 20.513], [-15.286, 4.314, 20.513]]}, "structure_relaxed_by_DFT": {"cell_angstrom": [[-3.144, 6.743, 0.0], [-11.512, -6.743, 0.0], [0.0, 0.0, 26.013]], "elements": ["O", "O", "O", "O", "O", "O", "O", "O", "Zr", "Zr", "Zr", "Zr", "Zr", "Zr", "Zr", "Zr", "O", "O", "O", "O", "O", "O", "O", "O", "O", "O", "O", "O", "O", "O", "O", "O", "Zr", "Zr", "Zr", "Zr", "Zr", "Zr", "Zr", "Zr", "O", "O", "O", "O", "O", "O", "O", "O", "O", "O", "O", "O", "O", "O", "O", "O", "Zr", "Zr", "Zr", "Zr", "Zr", "Zr", "Zr", "Zr", "O", "O", "O", "O", "O", "O", "O", "O", "Fe", "Fe", "Fe", "Fe", "Fe", "Fe", "Fe", "Fe", "Fe", "Fe", "Fe", "Fe", "Fe", "Fe", "Fe", "Fe", "Fe", "Fe", "Fe", "Fe", "Fe", "Fe", "Fe", "Fe", "Fe", "Fe", "Fe", "Fe", "Fe", "Fe", "Fe", "Fe", "Fe", "Fe", "Fe", "Fe", "Fe", "Fe", "Fe", "Fe", "Fe", "Fe", "Fe", "Fe", "Fe", "Fe", "Fe", "Fe", "Fe", "Fe", "Fe", "Fe", "Fe", "Fe", "Fe", "Fe", "Fe", "Fe", "Fe", "Fe", "Fe", "Fe", "Fe", "Fe", "Fe", "Fe", "Fe", "Fe"], "positions_angstrom": [[-4.007, 3.567, 5.5], [-8.192, -3.177, 5.5], [-8.403, 2.902, 5.769], [-12.588, -3.841, 5.769], [-3.177, -1.284, 5.839], [-10.505, -1.284, 5.839], [-6.686, -0.474, 6.024], [-14.014, -0.474, 6.024], [-4.341, 5.273, 6.437], [-8.526, -1.471, 6.437], [-4.935, -1.862, 6.503], [-12.264, -1.862, 6.503], [-2.982, 2.312, 6.693], [-10.31, 2.312, 6.693], [-6.967, 1.599, 6.773], [-11.151, -5.144, 6.773], [-1.545, 0.697, 7.093], [-8.874, 0.697, 7.093], [-4.898, 1.574, 7.156], [-9.082, -5.169, 7.156], [-2.702, 4.116, 7.619], [-6.886, -2.627, 7.619], [-7.02, 3.471, 7.751], [-11.204, -3.272, 7.751], [-4.719, -0.917, 8.326], [-12.047, -0.917, 8.326], [-4.878, 5.175, 8.499], [-9.062, -1.568, 8.499], [-6.898, 0.945, 8.73], [-11.082, -5.798, 8.73], [-2.964, 1.859, 8.908], [-10.292, 1.859, 8.908], [-4.876, 0.882, 9.282], [-12.204, 0.882, 9.282], [-1.451, 0.402, 9.359], [-8.779, 0.402, 9.359], [-6.757, 4.445, 9.516], [-10.941, -2.299, 9.516], [-3.3, 3.973, 9.652], [-7.488, -2.788, 9.616], [-5.18, 2.986, 9.988], [-9.403, -3.751, 9.96], [-5.494, -2.75, 10.17], [-12.814, -2.8, 10.191], [-3.314, -0.349, 10.376], [-10.635, -0.306, 10.343], [-3.531, 5.743, 10.612], [-7.811, -1.051, 10.627], [-1.111, 1.399, 11.179], [-8.346, 1.406, 11.097], [-5.459, 0.744, 11.356], [-12.772, 0.782, 11.339], [-3.294, 3.167, 11.759], [-7.441, -3.646, 11.607], [-6.655, 4.075, 11.788], [-10.795, -2.499, 11.796], [-8.608, 3.151, 12.173], [-12.742, -3.515, 12.23], [-5.159, 2.633, 12.246], [-9.359, -4.016, 12.167], [-0.051, 0.02, 12.432], [-7.381, -0.048, 12.358], [-3.927, -0.608, 12.398], [-11.25, -0.427, 12.38], [-5.82, -1.526, 12.7], [-13.057, -1.413, 12.71], [-1.94, -0.596, 13.068], [-9.284, -0.269, 13.149], [-7.144, 1.884, 13.327], [-11.159, -4.715, 13.168], [-4.312, 1.038, 13.62], [-11.514, 1.408, 13.526], [-20.367, -4.816, 14.95], [-22.674, -3.711, 14.887], [-18.51, -3.259, 14.953], [-20.828, -2.079, 14.734], [-23.136, -0.946, 14.907], [-16.703, -1.711, 14.794], [-19.034, -0.501, 15.173], [-21.297, 0.722, 15.033], [-14.887, -0.194, 15.194], [-17.15, 1.07, 14.889], [-16.25, -4.432, 15.096], [-22.281, -6.486, 15.031], [-13.115, 1.399, 14.924], [-15.322, 2.612, 14.977], [-14.437, -2.926, 14.972], [-13.463, 4.22, 14.937], [-12.648, -1.381, 14.803], [-20.177, -6.267, 16.968], [-22.452, -5.071, 16.978], [-18.318, -4.669, 16.999], [-20.608, -3.485, 16.943], [-22.87, -2.316, 16.935], [-16.48, -3.05, 16.98], [-18.754, -1.925, 17.002], [-21.05, -0.734, 16.953], [-14.605, -1.54, 17.021], [-16.919, -0.324, 16.963], [-19.196, 0.889, 17.056], [-10.49, -1.143, 16.967], [-12.768, 0.056, 16.964], [-15.057, 1.27, 17.016], [-17.326, 2.45, 16.978], [-13.207, 2.842, 16.958], [-15.489, 4.043, 16.948], [-20.363, -4.88, 18.999], [-22.642, -3.69, 18.999], [-18.516, -3.293, 18.999], [-20.795, -2.103, 18.999], [-23.074, -0.913, 18.999], [-16.67, -1.706, 18.999], [-18.949, -0.516, 18.999], [-21.228, 0.674, 18.999], [-14.823, -0.12, 18.999], [-17.102, 1.07, 18.999], [-16.237, -4.483, 18.999], [-22.21, -6.466, 18.999], [-12.976, 1.467, 18.999], [-15.255, 2.657, 18.999], [-14.391, -2.896, 18.999], [-13.409, 4.244, 18.999], [-12.544, -1.31, 18.999], [-20.147, -6.268, 21.017], [-22.426, -5.078, 21.017], [-18.3, -4.681, 21.017], [-20.579, -3.491, 21.017], [-22.858, -2.301, 21.017], [-16.454, -3.095, 21.017], [-18.732, -1.905, 21.017], [-21.012, -0.715, 21.017], [-14.607, -1.508, 21.017], [-16.886, -0.318, 21.017], [-19.165, 0.872, 21.017], [-10.481, -1.111, 21.017], [-12.76, 0.079, 21.017], [-15.039, 1.269, 21.017], [-17.318, 2.459, 21.017], [-13.192, 2.856, 21.017], [-15.472, 4.045, 21.017]]}, "notes_on_the_results": {"warnings": ["The ceramic's top, from which the height is taken, is at its highest O, and 0.24 Å above the bare face's. Of the atoms in its outer 1 Å, 4 of 8 O have risen by 0.10 to 0.24 Å and 2 of 8 O have sunk by 0.15 to 0.16 Å. The rest have kept their heights within 0.1 Å."]}, "run_times": ["search of a film's placings with PET-MAD (140 atoms): 136 s on 16 vCPUs (Intel Xeon).", "r²SCAN+rVV10 relaxation of a slab (140 atoms): 2,168 s on 60 vCPUs (Intel Xeon).", "r²SCAN+rVV10 relaxation of a slab, 4 runs (68 to 72 atoms): 82 to 733 s each on 16 vCPUs (AMD EPYC, Intel Xeon).", "r²SCAN+rVV10 levels of a slab (140 atoms): 174 s on 60 vCPUs (AMD EPYC)."]}